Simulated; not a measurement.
{"formula": "Ag2BiSbS4", "space_group": "Imma", "property": "point defect", "of": {"defect": "S vacancy", "site": ["S", "8h", 0, 0.002, 0.7528]}, "method": {"name": "DD-RSH-CAM supercell at one k-point, with the atoms held where r²SCAN left them after a search in PBEsol, and corrected for its size", "program": "VASP 6.6.1, with our DFT code for the band gap and the permittivities, and pydefect 0.10.1 for the correction", "known_error": "Seven anion vacancies' levels were 0.2 eV from measured ones on average."}, "notes": ["Only the nearest neighbours are listed, so longer bonds may be left out.", "The remaining notes are on the crystal's structure and ground state.", "r²SCAN puts Cu's and Ag's filled d levels too high, so such a compound's gap is typically 0.6 to 1.1 eV too narrow, and can close.", "With spin–orbit coupling a gap in r²SCAN is usually too narrow, so it needn't be nearer the real one than the gap without."], "caution": "Some of these results are doubtful; see the notes after them.", "values": {"host_band_gap_eV": 0.94, "stable_charges": [2, 0], "further_charges_may_be_stable": true, "transition_levels": [{"charges": "+2/0", "above_valence_band_eV": 0.5, "below_conduction_band_eV": 0.44}]}, "structure": {"cell": {"a": 7.874, "b": 7.937, "c": 11.179}, "sites": [["Ag", "4a", 0, 0, 0], ["Ag", "4c", 0.25, 0.25, 0.25], ["Bi", "4b", 0, 0, 0.5], ["Sb", "4d", 0.25, 0.25, 0.75], ["S", "8h", 0, 0.002, 0.7528], ["S", "8i", 0.2445, 0.25, 0.999]], "relaxed_in": "r²SCAN", "starting_structure": "a calculated one from the Alexandria database"}, "ground_state": {"method": "r²SCAN", "program": "our DFT code", "energy_above_hull_meV_per_atom": 46, "magnetic_order": "none"}, "notes_on_the_results": {"notes": ["By its imaginary polar vibration the perfect crystal would distort at 0 K, and these numbers are for the undistorted form.", "Charges from +2 to 0 were calculated, in a supercell of 64 atoms whose images lie 11.2 Å apart. There, at one mean-value k-point, away from Γ, VASP relaxed nine defect structures with PBEsol, and then, with r²SCAN, the best at each charge that the defect held. A relaxation stops, often at its first step in the second functional, once it is predicted to gain under 4 meV more in the first or 8 meV in the second, and that gain is counted. One that runs out of steps may have up to 50 meV left. The size correction (after Kumagai and Oba) uses a static permittivity taken as 85 to over 200 by axis. In our DFT code's perturbation theory with r²SCAN a polar vibration is imaginary, at 45i cm⁻¹, so the crystal has no static permittivity of its own, and that vibration is taken as real and very soft. Of two sites it is on the one that is lowest at a charge of +2, by 0.21 eV in PBEsol. Its other charges were started only there, and on another site its levels may differ.", "VASP then ran DD-RSH-CAM on three of the defect's structures and on the perfect cell, with the atoms held. Those are the states that were stable in r²SCAN or might become so, and the hybrid hasn't tested any other charge. The valence-band top is the perfect cell's highest level, moved by r²SCAN's step from its k-point to the true top, and the gap of 0.9 eV is DD-RSH-CAM's by our DFT code. These values leave out spin–orbit coupling, which narrows the ground state's gap by 0.21 eV. DD-RSH-CAM's share of exact exchange falls from 100% at short range to 6% at long range, which is the inverse of the crystal's electronic permittivity, and is half way between at 0.4 Å.", "As the Fermi level rises through the gap, the defect's charge goes from +2 to 0. (+2/0) lies 0.50 eV above the valence-band top and 0.44 eV below the conduction-band bottom. It takes more than one electron at once (negative U), and there the charge +1 lies 0.34 eV higher. No negative state was found to be stable in the gap.", "Counting from the valence-band top, the study from r²SCAN's energies, in HSE06's gap of 1.0 eV, has (+2/0) at 0.41 eV. That puts (+2/0) 0.60 eV below HSE06's conduction-band bottom.", "At a charge of +2, its 3 nearest Ag (at first 2.76 to 2.81 Å away) move about 0.05 Å outwards, its 2 nearest Sb (at first 2.78 Å away) move about 0.05 Å inwards, and its nearest Bi (at first 2.83 Å away) moves about 0.05 Å inwards. At a charge of 0, one Ag atom nearby moves 1.2 Å towards the site, and then has 2 S at 2.67 Å, 2 Ag at 2.71 to 3.04 Å, 1 Bi at 3.07 Å and 1 Sb at 3.18 Å, while one other Ag atom moves 1.2 Å towards the site.", "No run was made at a negative charge, since the search stops where PBEsol shows no level of the defect's own for more electrons, so such a state isn't ruled out."]}, "run_times": {"this_property": ["Our DFT code, r²SCAN DFPT permittivity and Born charges with their ground state (16 atoms, 48 k-points, 5×5×5 k-mesh for the density and further k-points of its own for the field's response): 60 s on 16 vCPUs (Intel Xeon).", "Our DFT code, RPA@r²SCAN dielectric matrix at one q-point with its ground state (16 atoms, 1 k-point, 1,457 empty bands, 150 eV screening cutoff): 25 s on 16 vCPUs (AMD EPYC).", "Our DFT code, DD-RSH-CAM single point, 2 runs (16 atoms, 48 k-points): 2.0 to 2.5 min each on 16 vCPUs (Intel Xeon).", "Our DFT code, DD-RSH-CAM's screened stand-in single point with band energies (16 atoms, 48 k-points, bands at 8 k-points): 3.6 min on 16 vCPUs (Intel Xeon).", "Our DFT code, r²SCAN single point (16 atoms, 3×3×3 k-mesh): 14 s on 4 vCPUs (Intel Xeon).", "Our DFT code, HSE06 single point with band energies (16 atoms, 48 k-points, bands at 8 k-points): 2.1 min on 16 vCPUs (AMD EPYC).", "Our DFT code, HSE06 single point (16 atoms, 48 k-points): 65 s on 16 vCPUs (AMD EPYC).", "Our DFT code, r²SCAN single point with band energies (16 atoms, 4×4×4 k-mesh, bands at 4 k-points): 18 s on 4 vCPUs (Intel Xeon).", "Our DFT code, r²SCAN DFPT Γ-point phonons, permittivity and Born charges with their ground state (16 atoms, 48 k-points, 5×5×5 k-mesh for the density and further k-points of its own for the field's response): 3.7 min on 16 vCPUs (Intel Xeon).", "pydefect, finite-size charge corrections, 10 runs: 2 to 4 s each on 4 vCPUs, summing to 25 s.", "Its runs, timed or not, include those on the perfect crystal, and the semilocal search for the defect's structures."]}}